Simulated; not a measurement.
{"step": "H2O* → OH* + H*", "face": "RhAl(110)", "about": "Part of a network of reactions for the thermal atomic layer deposition of RhAl on itself. The slab was cut from the crystal at rev-vdW-DF2's lattice (a = 2.990 Å), and is 6.4 Å thick, with its lowest 50% of atoms held and Al and Rh outermost. In rev-vdW-DF2 it had the lowest surface energy of 8 endings of 5 low-index faces that aren't polar, each in its smallest cell, at chemical potentials midway between those of the film's equilibria with its two neighbouring solids. In rev-vdW-DF2's tests of this slab with Cl, CO and an adatom, a finer k-mesh than the energies' moved an energy of adsorption by up to 0.04 eV (2.3%), a wider cell (where the site was the same) by 0.009 eV (0.5%), and more held layers by 0.06 eV (3.7%), where the percentages are of those energies' mean size.", "method": "Plane-wave PAW DFT in our DFT code. rev-vdW-DF2 made the structures and vibrations, from starts that learned potentials proposed, and r²SCAN+rVV10, optB88-vdW and RPBE are single points on those structures. optB88-vdW is close kin to rev-vdW-DF2, so their agreement shows little, and RPBE has no dispersion, so it binds large fragments too weakly. A star marks what is adsorbed. Each fragment is alone in its cell on a clean face, where a film that grows is crowded and rough. Energies are electronic, with no zero-point energy unless they say so. The slab is Al32Rh32, with its lowest 32 atoms held, in a cell of 1.01 nm² by 22.5 Å, with a dipole correction. Its k-mesh is 2×2 shifted for structures and 3×3 for energies, which are extrapolated from a Gaussian smearing of 0.2 eV. Each energy had a search for lower electronic states. rev-vdW-DF2's also tested for a magnet, and the other methods have spin only where it found one. Wavenumbers are with the slab held still, so by the reduced mass the stretch of a bond to one of its atoms is too low, by up to about half where that atom is much the lighter. Reactants and products are each at their lowest found, and apart, from runs that aren't among those timed here. Free molecules and solids were relaxed in rev-vdW-DF2 too, in cells and meshes of their own, and each method has one cutoff for them and the slab. Atoms count as bonded within 1.22 times the sum of their covalent radii plus 0.1 Å, and hollows of different stacking aren't told apart.", "search": "The learned potential PET-MAD began 18 scans and 40 guesses with the bonds half made, and refined the lowest, which it also tried at 24 other places. Another learned potential climbed from 32 copies of the lowest tops. DFT tried 2 of the lowest paths, and a lower one may exist. Moves between sites and conformers are taken to be faster than the step. One calculator jumped between all these structures, which is the likely cause of any warning on its trajectory's energy.", "known_errors": ["Against 15 barriers of small molecules on Ru, Rh, Ir and NiAl, derived from measurements (three are those of functionals that match molecular beams, one of them RPBE), the mean absolute error was 0.41 eV (46% of the mean size) in rev-vdW-DF2, 0.50 (55%) in r²SCAN+rVV10, 0.35 (39%) in optB88-vdW and 0.16 (18%) in RPBE. On average rev-vdW-DF2 put the 7 from the gas 0.56 eV (77%) too low, the 5 splittings on the surface 0.29 eV (31%) too low and the 3 recombinations 0.28 eV (22%) too high. In rev-vdW-DF2, 29 differences between them of over 0.2 eV (0.87 on average) were 58% off, and 86% had the right sign. So rev-vdW-DF2 missed our pass mark (0.2 eV and 25%, with differences under 50% off and 85% right in sign). RPBE met it. Trends between faces are barely tested. No measured case had a halogen, a precursor or a large ligand, or was on Mo or a silicide.", "A random 162 steps were searched again on PET-MAD alone, about three times as hard and from another seed. In rev-vdW-DF2 its top was over 0.1 eV lower (about 14% of a typical barrier) in 24, and that much higher in 11. Only 10 of the lower ones were converged saddles that lead to the products, and those were at most 0.5 eV lower.", "As a test of the program alone, VASP made r²SCAN+rVV10 single points on the same structures for 1099 steps of smaller fragments without spin. Its barriers differed from our DFT code's by a mean 0.004 eV (0.6% of their mean size), and by at most 0.03."], "outcome": "The top is a saddle that was converged on DFT's forces, with a negative curvature along its mode. DFT relaxations from its two sides gave the structures before and after it. Those could stop at 0.05 eV/Å, so either may be a shelf and no true minimum.", "top_above_the_reactants_eV": {"rev-vdW-DF2": 0.52, "r²SCAN+rVV10": 0.57, "optB88-vdW": 0.52, "RPBE": 0.62, "range": "0.10 eV, 18% of their mean size (0.05 eV without RPBE)"}, "top_above_the_free_molecule_eV": {"rev-vdW-DF2": -0.02, "r²SCAN+rVV10": -0.03, "optB88-vdW": -0.03, "RPBE": 0.45, "range": "0.48 eV, 362% of their mean size (0.01 eV without RPBE)", "signs": "too near zero to tell"}, "reaction_energy_eV": {"rev-vdW-DF2": -0.64, "r²SCAN+rVV10": -0.76, "optB88-vdW": -0.64, "RPBE": -0.38, "range": "0.38 eV, 63% of their mean size (0.12 eV without RPBE)", "signs": "agree"}, "rates": {"about": "By transition-state theory, at kT/h over the highest in free energy of the top and the two sides, with no tunnelling, diffusion or count of equivalent paths. Where two fragments meet, a constant is per site, and is to be multiplied by both coverages. The adsorbate's atoms vibrate harmonically on a rigid slab, with imaginary modes and those under 50 cm⁻¹ raised to that, which understates the entropy of what is loosely bound.", "°C": [200, 300, 400], "forward": {"rev-vdW-DF2_zero_point_change_to_the_top_eV": -0.18, "rev-vdW-DF2_prefactor_over_the_top_at_300_°C_per_s": "1.2e+12", "log10_rate_constant_per_s": {"rev-vdW-DF2": [8.5, 9.1, 9.6], "r²SCAN+rVV10": [8.0, 8.7, 9.2], "optB88-vdW": [8.5, 9.2, 9.6], "RPBE": [7.4, 8.3, 8.8], "range": [1.1, 0.9, 0.8], "range_without_RPBE": [0.5, 0.5, 0.4]}}, "backward": {"rev-vdW-DF2_zero_point_change_to_the_top_eV": -0.04, "rev-vdW-DF2_prefactor_over_the_top_at_300_°C_per_s": "1.3e+13", "log10_rate_constant_per_s": {"rev-vdW-DF2": [1.1, 3.3, 4.8], "r²SCAN+rVV10": [-0.7, 1.8, 3.5], "optB88-vdW": [1.2, 3.3, 4.8], "RPBE": [2.9, 4.7, 6.0], "range": [3.6, 2.9, 2.5], "range_without_RPBE": [1.9, 1.5, 1.3]}}, "from_the_gas": {"about": "Of an ideal gas that is trapped at every collision, and then either leaves or takes this step, on 15 sites a nm².", "collisions_per_site_and_s_at_10_Pa": [19000.0, 17000.0, 16000.0], "log10_chance_per_collision": {"rev-vdW-DF2": [-1.6, -1.7, -1.8], "r²SCAN+rVV10": [-1.4, -1.6, -1.7], "optB88-vdW": [-1.4, -1.6, -1.7], "RPBE": [-6.5, -5.8, -5.3], "range": [5.1, 4.2, 3.6], "range_without_RPBE": [0.2, 0.1, 0.1]}}}, "in_rev-vdW-DF2": {"apart": {"H2O*": "O to 1 Al", "H*": "H to 1 Al and 2 Rh", "OH*": "O to 2 Al and 1 Rh"}, "along_the_path": {"before": {"eV_against_the_top_on_the_structures_mesh": -0.48, "parting_O1–H3_Å": 0.99, "bonded": "O to 1 Al"}, "top": {"eV_against_the_top_on_the_structures_mesh": 0.0, "parting_O1–H3_Å": 1.39, "bonded": "O to 1 Al; H to 1 Rh"}, "after": {"eV_against_the_top_on_the_structures_mesh": -0.88, "parting_O1–H3_Å": 3.12, "bonded": "O to 1 Al and 1 Rh; H to 1 Rh"}}, "at_the_top": {"bonds_to_the_slab_Å": {"O1–Al(s)": [1.87], "H3–Rh(s)": [1.79]}, "own_bonds_Å": {"O1–H2": 0.98}, "bader_charge_e": -0.49, "bader_charges_e": {"O1": -1.23, "H2": 0.55, "H3": 0.19}, "work_function_eV": {"clean": 5.05, "with_it": 4.92}, "d_band_centre_of_the_bonded_atoms_when_clean_eV": -1.61, "largest_move_of_a_slab_atom_Å": 0.23, "wavenumbers_cm-1": "992i 104 232 349 462 626 823 1032 3606", "structure_Å": "O1 0.00 0.00 2.01; H2 -0.03 0.83 2.51; H3 -1.22 -0.12 1.37; Al(s) 0.55 0.11 0.22; Rh(s) -2.11 0.10 -0.17"}}, "notes": ["No barrier was sought between the gas and its adsorbed state."], "run_times": ["a search for a fragment's poses with the learned potential PET-MAD (67 atoms): 60 s on 16 vCPUs (AMD EPYC).", "a search for a step's saddles with the learned potential PET-MAD (67 atoms): 410 s on 16 vCPUs (AMD EPYC).", "rev-vdW-DF2 search for a saddle and its ends in our DFT code, with the learned potential PET-MAD choosing the steps (67 atoms): 538 s on 16 vCPUs (Intel Xeon).", "rev-vdW-DF2 relaxation of a slab in our DFT code (64 atoms): 21 s on 16 vCPUs (AMD EPYC).", "rev-vdW-DF2 single point on a slab in our DFT code, with a search for lower electronic states, 3 runs (64 to 67 atoms): 12 to 196 s each on 16 vCPUs (AMD EPYC, Intel Xeon).", "r²SCAN+rVV10 single point on a slab in our DFT code, with a search for lower electronic states, 2 runs (64 to 67 atoms): 55 to 78 s each on 16 vCPUs (AMD EPYC).", "optB88-vdW single point on a slab in our DFT code, with a search for lower electronic states, 2 runs (64 to 67 atoms): 19 to 29 s each on 16 vCPUs (AMD EPYC).", "RPBE single point on a slab in our DFT code, with a search for lower electronic states, 2 runs (64 to 67 atoms): 16 to 19 s each on 16 vCPUs (AMD EPYC).", "searches for saddles and their ends with a learned potential, and not DFT (67 atoms): 17 s on one shared H100.", "rev-vdW-DF2 force constants of an adsorbate by finite differences in our DFT code (67 atoms): 198 s on 16 vCPUs (Intel Xeon)."]}